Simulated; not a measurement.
{"subject": "Diffusion of Au along the coincidence interface of Cu(111) with Ru(0001)", "series": ["Solutes and the host's own atoms diffusing along the coincidence interface of Cu(111) with Ru(0001), in which the moving element changes", "Diffusion of Au along interfaces of Cu (fcc), in which the liner or cap changes"], "method": "Plane-wave PAW r²SCAN, at a cutoff of 450 eV, with no spin–orbit coupling, zero-point energy, tunnelling or entropy. The periodic cell has 417 sites and one defect, 15.8 Å from its images. Its size is fixed, as are the atoms at its second interface, 14.7 Å away through the Cu and 8.7 Å on the other side. The perfect crystal's cell has 108 sites, and meshes that are about as dense. A learned potential proposed the defect's forms and the hops between them, some of several atoms at once, from 4.5 Å into the Cu, where heights are negative, to 1.0 Å beyond the interface. The guest wasn't tried on the sites of the Ru or inside that, where it may lie lower. An optimiser of ours then relaxed on r²SCAN's forces the forms that might be lowest, and the forms and saddles of the lowest routes, aiming at 0.03 eV/Å, on 2 k-points and with a Gaussian smearing of 0.25 eV. Those runs had no spin. It passed by those of the host's hops that the potential, corrected by the case's DFT results, put about 0.3 eV or more under their route's top. Hops in which atoms pass from site to site in a ring round the cell were left out. Each relaxed hop was traced from end to end, in steps that move no atom by more than about 1 Å, so a short one may have no points but its ends and its top. No frequencies were calculated. Each energy is a single point on 12 k-points, with a search for lower electronic states, extrapolated from a smearing of 0.15 eV. There the program solves a few k-points and interpolates to the rest, and the search's trials take a coarser mesh. The other methods are such single points on r²SCAN's deciding structures, on 12 k-points, scaled to their own volume of Cu: PBEsol (360 eV, lengths × 0.9964) and RPBE (360 eV, lengths × 1.0269). Lengths, charges and moments are r²SCAN's. A route is a chain of hops that carries Au on without end, at least partly along the named direction, and its migration barrier is its highest point over that defect's lowest form. A guest and its vacancy or extra atom travel together, within about half the cell's width, so routes on which they part are left out. Each activation energy counts from the lowest state in its own cell, so where the interface binds the mover it can have a higher one than the crystal and still carry more. An activation energy adds the cost of forming that defect from the lowest state of Au in the same cell, with the host's atoms taken from or given to the perfect crystal.", "known_errors": "In random cases without a gap, a second search, twice as hard and on another potential, changed the easiest direction's value by 0.03 eV on average (2% of the mean value), and by over 0.1 eV in 4 of 32, and the other direction's by 0.02 eV on average (1% of the mean value), and by over 0.1 eV in 3 of 32. In tests, mostly of metals' grain boundaries, a new search in a cell of about twice the area changed the easiest direction's value by 0.15 eV on average (8% of the mean value), and by over 0.1 eV in 7 of 12, and the other direction's by 0.13 eV on average (6% of the mean value), and by over 0.1 eV in 3 of 11. One ordered boundary or interface at 0 K isn't a real one, which is more disordered and has many routes.", "lab_check": "This sort missed its lab check, of activation energies along wires' interfaces. Differences between liners or caps were off by 0.39 eV, or 128% of their measured size. Real liners and caps are often amorphous, and ours are crystals.", "clean_interface": {"method": "r²SCAN", "surface_cells_of_wire_and_partner": [13, 12], "angle_between_their_shortest_lattice_vectors_deg": 16.1, "wire_strain_percent": 0, "partner_principal_strains_percent": [-2.7, -2.7], "wire_thickness_A": 14.7, "partner_thickness_A": 8.7, "wire_atoms_in_a_full_layer": 13, "wire_atoms_added_at_the_interface": 0, "wires_outer_layers": [{"atoms": 13, "spacing_from_the_partners_first_layer_A": 2.29}], "pairs_across_the_interface": {"Cu-Ru": {"shortest_A": 2.47, "within_3.34_A": {"pairs_per_nm2": 58.4, "mean_A": 2.85}}}, "work_of_separation_J_m2": 3.27, "work_of_parting_one_layer_within_the_wire_J_m2": 3.22, "found_by": "learned potentials' searches over translations and the number of the wire's atoms, with the lowest forms relaxed in r²SCAN. The orientation and termination were chosen, and the interface was kept sharp."}, "doubts": ["This cell has three times the area of our usual one for this interface, in which a defect can join its own image, so other movers' values in that one aren't strictly comparable."], "in_the_perfect_crystal": [{"defect": "Au on a site", "searched": {"PET-MAD": {"starts": 5, "forms": 1}, "r²SCAN": {"forms": 1}}, "forms": [{"form": "A", "Au": {"neighbours_A": {"Cu": [2.59, 2.59, 2.6, 2.6, 2.6, 2.6, 2.6, 2.6, 2.6, 2.6, 2.6, 2.6]}, "next_atom_beyond_those_A": 3.58, "Voronoi_volume_A3": 12.4, "from_the_nearest_Cu_site_A": 0.0, "Bader_charge_e": -0.59}, "over_the_lowest_form_eV": {"r²SCAN": 0.0}}], "lowest_form_over_the_lowest_state_of_Au_here_eV": {"r²SCAN": 0.0, "PBEsol": 0.0, "RPBE": 0.0}}, {"defect": "Au in place of Cu, with one Cu vacancy", "searched": {"PET-MAD": {"starts": 20, "forms": 8, "paths": 19}, "r²SCAN": {"forms": 2, "paths": 2, "further_tops_looked_at": 3}}, "forms": [{"form": "A", "Au": {"neighbours_A": {"Cu": [2.55, 2.55, 2.55, 2.55, 2.59, 2.59, 2.63, 2.63, 2.63, 2.63, 2.67]}, "next_atom_beyond_those_A": 3.47, "Voronoi_volume_A3": 13.5, "from_the_nearest_Cu_site_A": 0.12, "Bader_charge_e": -0.55}, "emptiest_Cu_site_before_it_was_emptied": {"neighbours_A": {"Cu": [2.53, 2.53, 2.53, 2.53, 2.53, 2.53, 2.53, 2.53, 2.53, 2.53, 2.53, 2.53]}, "next_atom_beyond_those_A": 3.58, "Voronoi_volume_A3": 11.4}, "nearest_atom_to_that_site_now_A": 2.41, "Au_to_that_A": 2.41, "over_the_lowest_form_eV": {"r²SCAN": 0.0}}, {"form": "B", "Au": {"neighbours_A": {"Cu": [2.58, 2.59, 2.59, 2.59, 2.59, 2.59, 2.59, 2.59, 2.6, 2.6, 2.6, 2.6]}, "next_atom_beyond_those_A": 3.58, "Voronoi_volume_A3": 12.3, "from_the_nearest_Cu_site_A": 0.02, "Bader_charge_e": -0.6}, "emptiest_Cu_site_before_it_was_emptied": {"neighbours_A": {"Cu": [2.53, 2.53, 2.53, 2.53, 2.53, 2.53, 2.53, 2.53, 2.53, 2.53, 2.53, 2.53]}, "next_atom_beyond_those_A": 3.58, "Voronoi_volume_A3": 11.4}, "nearest_atom_to_that_site_now_A": 2.49, "Au_to_that_A": 3.56, "over_the_lowest_form_eV": {"r²SCAN": 0.16}}], "lowest_form_over_the_lowest_state_of_Au_here_eV": {"r²SCAN": 0.99, "PBEsol": 1.1, "RPBE": 0.87}, "main_hops": [{"hop": 1, "between_forms": ["A", "B"], "atoms_that_move_A": [["Cu", 2.47]], "Cu_at_the_top": {"neighbours_A": {"Cu": [2.33, 2.33, 2.37, 2.37, 2.65, 2.69, 2.83], "Au": [2.7]}, "next_atom_beyond_those_A": 3.25, "Voronoi_volume_A3": 14.5, "Bader_charge_e": 0.12}, "top_over_its_two_ends_eV": {"r²SCAN": [0.81, 0.65]}, "top_over_the_lowest_form_eV": {"r²SCAN": 0.81}}, {"hop": 2, "between_forms": ["A", "A"], "atoms_that_move_A": [["Au", 2.3]], "Au_at_the_top": {"neighbours_A": {"Cu": [2.44, 2.44, 2.45, 2.45, 2.75, 2.75, 2.76, 2.76]}, "next_atom_beyond_those_A": 3.31, "Voronoi_volume_A3": 15.3, "Bader_charge_e": -0.45}, "top_over_its_two_ends_eV": {"r²SCAN": [0.81, 0.81]}, "top_over_the_lowest_form_eV": {"r²SCAN": 0.81}}], "lowest_route_in_any_direction": {"hops_in_a_repeat": 7, "repeat_A": 2.53, "highest_hop": 2, "migration_barrier_eV": {"r²SCAN": 0.81, "PBEsol": 0.83, "RPBE": 0.7}}}, {"defect": "Au as an interstitial, or on a site beside an interstitial Cu atom", "not_calculated": "The learned potential put this defect's forms, and any routes that it found, over 1 eV above another's."}], "at_the_interface": [{"defect": "Au on a site", "searched": {"PET-MAD": {"starts": 26, "forms": 10}, "r²SCAN": {"forms": 8}}, "forms": [{"form": "A", "Au": {"height_A": -3.17, "neighbours_A": {"Cu": [2.57, 2.59, 2.59, 2.59, 2.6, 2.6, 2.61, 2.61, 2.62, 2.62, 2.62, 2.63]}, "next_atom_beyond_those_A": 3.45, "Voronoi_volume_A3": 12.5, "from_the_nearest_Cu_site_A": 0.02, "Bader_charge_e": -0.58}, "over_the_lowest_form_eV": {"r²SCAN": 0.0}}, {"form": "B", "Au": {"height_A": -3.2, "neighbours_A": {"Cu": [2.57, 2.58, 2.58, 2.59, 2.59, 2.6, 2.6, 2.6, 2.61, 2.61, 2.61, 2.64]}, "next_atom_beyond_those_A": 3.51, "Voronoi_volume_A3": 12.4, "from_the_nearest_Cu_site_A": 0.01, "Bader_charge_e": -0.59}, "over_the_lowest_form_eV": {"r²SCAN": 0.02}}, {"form": "C", "Au": {"height_A": -3.22, "neighbours_A": {"Cu": [2.55, 2.58, 2.59, 2.59, 2.6, 2.6, 2.6, 2.61, 2.62, 2.62, 2.63, 2.63]}, "next_atom_beyond_those_A": 3.42, "Voronoi_volume_A3": 12.4, "from_the_nearest_Cu_site_A": 0.01, "Bader_charge_e": -0.58}, "over_the_lowest_form_eV": {"r²SCAN": 0.03}}], "lowest_form_over_the_lowest_state_of_Au_here_eV": {"r²SCAN": 0.0, "PBEsol": 0.0, "RPBE": 0.0}}, {"defect": "Au in place of Cu, with one Cu vacancy", "searched": {"PET-MAD": {"starts": 280, "forms": 250, "paths": 317}, "r²SCAN": {"forms": 27, "paths": 14, "further_tops_looked_at": 1}}, "forms": [{"form": "A", "Au": {"height_A": -3.09, "neighbours_A": {"Cu": [2.55, 2.56, 2.56, 2.58, 2.58, 2.59, 2.62, 2.64, 2.64, 2.64, 2.68]}, "next_atom_beyond_those_A": 3.44, "Voronoi_volume_A3": 13.6, "from_the_nearest_Cu_site_A": 0.23, "Bader_charge_e": -0.55}, "emptiest_Cu_site_before_it_was_emptied": {"height_A": -1.24, "neighbours_A": {"Cu": [2.44, 2.46, 2.49, 2.51, 2.51, 2.51, 2.53, 2.59, 2.6], "Ru": [2.47]}, "next_atom_beyond_those_A": 3.17, "Voronoi_volume_A3": 12.2}, "nearest_atom_to_that_site_now_A": 2.22, "Au_to_that_A": 2.22, "over_the_lowest_form_eV": {"r²SCAN": 0.0}}, {"form": "B", "Au": {"height_A": -3.11, "neighbours_A": {"Cu": [2.53, 2.55, 2.56, 2.58, 2.59, 2.59, 2.62, 2.63, 2.64, 2.66, 2.67]}, "next_atom_beyond_those_A": 3.26, "Voronoi_volume_A3": 13.5, "from_the_nearest_Cu_site_A": 0.13, "Bader_charge_e": -0.55}, "emptiest_Cu_site_before_it_was_emptied": {"height_A": -1.24, "neighbours_A": {"Cu": [2.44, 2.46, 2.49, 2.51, 2.51, 2.51, 2.53, 2.59, 2.6], "Ru": [2.47]}, "next_atom_beyond_those_A": 3.17, "Voronoi_volume_A3": 12.2}, "nearest_atom_to_that_site_now_A": 2.25, "Au_to_that_A": 2.48, "over_the_lowest_form_eV": {"r²SCAN": 0.04}}, {"form": "C", "Au": {"height_A": -3.15, "neighbours_A": {"Cu": [2.53, 2.56, 2.56, 2.57, 2.59, 2.6, 2.61, 2.62, 2.62, 2.65, 2.66]}, "next_atom_beyond_those_A": 3.4, "Voronoi_volume_A3": 13.4, "from_the_nearest_Cu_site_A": 0.19, "Bader_charge_e": -0.55}, "emptiest_Cu_site_before_it_was_emptied": {"height_A": -1.24, "neighbours_A": {"Cu": [2.44, 2.46, 2.49, 2.51, 2.51, 2.51, 2.53, 2.59, 2.6], "Ru": [2.47]}, "next_atom_beyond_those_A": 3.17, "Voronoi_volume_A3": 12.2}, "nearest_atom_to_that_site_now_A": 2.19, "Au_to_that_A": 2.38, "over_the_lowest_form_eV": {"r²SCAN": 0.08}}, {"form": "D", "Au": {"height_A": -1.14, "neighbours_A": {"Cu": [2.53, 2.58, 2.58, 2.6, 2.6, 2.63, 2.64, 2.78], "Ru": [2.71, 2.74, 2.85]}, "next_atom_beyond_those_A": 3.42, "Voronoi_volume_A3": 14.5, "from_the_nearest_Cu_site_A": 0.2, "Bader_charge_e": -0.54}, "emptiest_Cu_site_before_it_was_emptied": {"height_A": -1.15, "neighbours_A": {"Cu": [2.44, 2.46, 2.47, 2.48, 2.52, 2.6, 2.6, 2.61, 2.63], "Ru": [2.51, 2.84, 3.04]}, "next_atom_beyond_those_A": 3.45, "Voronoi_volume_A3": 12.2}, "nearest_atom_to_that_site_now_A": 2.25, "Au_to_that_A": 2.29, "over_the_lowest_form_eV": {"r²SCAN": 0.28}}, {"form": "E", "Au": {"height_A": -1.14, "neighbours_A": {"Cu": [2.53, 2.54, 2.55, 2.58, 2.6, 2.61, 2.66, 2.67], "Ru": [2.74, 2.75, 2.78]}, "next_atom_beyond_those_A": 3.59, "Voronoi_volume_A3": 13.8, "from_the_nearest_Cu_site_A": 0.07, "Bader_charge_e": -0.57}, "emptiest_Cu_site_before_it_was_emptied": {"height_A": -1.12, "neighbours_A": {"Cu": [2.41, 2.44, 2.5, 2.53, 2.55, 2.57, 2.59, 2.6, 2.63], "Ru": [2.56, 2.68]}, "next_atom_beyond_those_A": 3.18, "Voronoi_volume_A3": 12.2}, "nearest_atom_to_that_site_now_A": 2.28, "Au_to_that_A": 2.56, "over_the_lowest_form_eV": {"r²SCAN": 0.48}}, {"form": "F", "Au": {"height_A": -1.17, "neighbours_A": {"Cu": [2.5, 2.5, 2.6, 2.61, 2.71, 2.73, 2.74, 2.8], "Ru": [2.63, 2.81]}, "next_atom_beyond_those_A": 3.15, "Voronoi_volume_A3": 15.1, "from_the_nearest_Cu_site_A": 0.4, "Bader_charge_e": -0.5}, "emptiest_Cu_site_before_it_was_emptied": {"height_A": -1.08, "neighbours_A": {"Cu": [2.47, 2.47, 2.47, 2.55, 2.55, 2.55, 2.6, 2.6, 2.6], "Ru": [2.68, 2.68, 2.68]}, "next_atom_beyond_those_A": 3.63, "Voronoi_volume_A3": 12.0}, "nearest_atom_to_that_site_now_A": 2.11, "Au_to_that_A": 2.11, "over_the_lowest_form_eV": {"r²SCAN": 0.49}}, {"form": "G", "Au": {"height_A": -1.14, "neighbours_A": {"Cu": [2.55, 2.55, 2.58, 2.58, 2.59, 2.59, 2.64, 2.66, 2.66], "Ru": [2.74, 2.75, 2.81]}, "next_atom_beyond_those_A": 3.59, "Voronoi_volume_A3": 13.0, "from_the_nearest_Cu_site_A": 0.11, "Bader_charge_e": -0.58}, "emptiest_Cu_site_before_it_was_emptied": {"height_A": -1.1, "neighbours_A": {"Cu": [2.41, 2.49, 2.53, 2.54, 2.57, 2.57, 2.57, 2.58, 2.61], "Ru": [2.56, 2.76, 2.87]}, "next_atom_beyond_those_A": 3.53, "Voronoi_volume_A3": 12.2}, "nearest_atom_to_that_site_now_A": 2.13, "Au_to_that_A": 4.22, "over_the_lowest_form_eV": {"r²SCAN": 0.63}}], "lowest_form_over_the_lowest_state_of_Au_here_eV": {"r²SCAN": 0.68, "PBEsol": 0.8, "RPBE": 0.68}, "main_hops": [{"hop": 1, "between_forms": ["D", "F"], "atoms_that_move_A": [["Au", 1.92]], "Au_at_the_top": {"height_A": -1.14, "neighbours_A": {"Cu": [2.44, 2.47, 2.51, 2.77, 2.79], "Ru": [2.69, 2.76, 2.83]}, "next_atom_beyond_those_A": 3.1, "Voronoi_volume_A3": 15.9, "Bader_charge_e": -0.45}, "top_over_its_two_ends_eV": {"r²SCAN": [0.48, 0.27]}, "top_over_the_lowest_form_eV": {"r²SCAN": 0.76}}, {"hop": 2, "between_forms": ["one that isn't listed", "F"], "atoms_that_move_A": [["Cu", 2.15]], "Cu_at_the_top": {"height_A": -1.05, "neighbours_A": {"Cu": [2.36, 2.37, 2.4, 2.79, 2.81], "Ru": [2.54, 2.71, 2.77]}, "next_atom_beyond_those_A": 3.05, "Voronoi_volume_A3": 14.9, "Bader_charge_e": 0.1}, "top_over_the_lowest_form_eV": {"r²SCAN": 0.84}}, {"hop": 3, "between_forms": ["one that isn't listed", "one that isn't listed"], "atoms_that_move_A": [["Cu", 2.54]], "Cu_at_the_top": {"height_A": -1.09, "neighbours_A": {"Cu": [2.31, 2.34, 2.36, 2.73, 2.78, 2.85], "Ru": [2.52, 2.68]}, "next_atom_beyond_those_A": 3.02, "Voronoi_volume_A3": 14.6, "Bader_charge_e": 0.09}, "top_over_the_lowest_form_eV": {"r²SCAN": 0.86}}, {"hop": 4, "between_forms": ["E", "G"], "atoms_that_move_A": [["Cu", 2.0]], "Cu_at_the_top": {"height_A": -1.07, "neighbours_A": {"Cu": [2.37, 2.39, 2.45, 2.75, 2.75], "Ru": [2.58, 2.61]}, "next_atom_beyond_those_A": 3.07, "Voronoi_volume_A3": 15.4, "Bader_charge_e": 0.11}, "top_over_its_two_ends_eV": {"r²SCAN": [0.43, 0.28]}, "top_over_the_lowest_form_eV": {"r²SCAN": 0.91}}], "lowest_route_along_[-101]": {"hops_in_a_repeat": 20, "repeat_A": {"[-101]": 2.53, "[1-21]": 8.76}, "highest_hop": 4, "migration_barrier_eV": {"r²SCAN": 0.91, "PBEsol": 0.88, "RPBE": 0.75}}, "lowest_route_along_[1-21]": {"hops_in_a_repeat": 20, "repeat_A": {"[-101]": 2.53, "[1-21]": 8.76}, "highest_hop": 4, "migration_barrier_eV": {"r²SCAN": 0.91, "PBEsol": 0.88, "RPBE": 0.75}}}, {"defect": "Au as an interstitial, or on a site beside an interstitial Cu atom", "not_calculated": "The learned potential put this defect's forms, and any routes that it found, over 1 eV above another's."}], "result": {"in the perfect crystal": {"carried_in_r²SCAN_by": "Au in place of Cu, with one Cu vacancy", "activation_energy_eV": {"r²SCAN": 1.8, "PBEsol": 1.93, "RPBE": 1.57}}, "along [-101]": {"carried_in_r²SCAN_by": "Au in place of Cu, with one Cu vacancy", "activation_energy_eV": {"r²SCAN": 1.59, "PBEsol": 1.69, "RPBE": 1.44}}, "along [1-21]": {"carried_in_r²SCAN_by": "Au in place of Cu, with one Cu vacancy", "activation_energy_eV": {"r²SCAN": 1.59, "PBEsol": 1.69, "RPBE": 1.44}}, "segregation_energy_eV_negative_if_bound": {"r²SCAN": -0.03, "PBEsol": -0.03, "RPBE": -0.08}, "easiest_top_over_the_lowest_state_in_the_perfect_crystal_eV": {"r²SCAN": 1.56, "PBEsol": 1.66, "RPBE": 1.35}, "easiest_direction_less_the_perfect_crystal_eV": {"r²SCAN": -0.21, "PBEsol": -0.24, "RPBE": -0.13}, "agreement": "The methods agree on the sign. In r²SCAN, PBEsol and RPBE the activation energy is lower along the interface. They span 0.11 eV, or 46% of the largest.", "with_the_segregation_energy_counted": {"about": "That difference plus the segregation energy is the change in the activation energy of the flux of Au, while it's dilute and in equilibrium with the perfect crystal. A strongly bound one soon fills its sites, and then gains less.", "easiest_direction_less_the_perfect_crystal_eV": {"r²SCAN": -0.23, "PBEsol": -0.27, "RPBE": -0.21}, "agreement": "The methods agree on the sign. In r²SCAN, PBEsol and RPBE that flux has a lower activation energy along the interface. They span 0.06 eV, or 22% of the largest."}, "log10_rates": {"about": "The common logarithm of (kT/h) exp(−E/kT), per second, with that activation energy as E. The prefactor is assumed, and entropies and correlation are left out, so it may be off by a few powers of ten.", "at_100_C": {"easiest direction": {"r²SCAN": -8.6, "PBEsol": -9.9, "RPBE": -6.6, "spread": 3.3}, "perfect crystal": {"r²SCAN": -11.4, "PBEsol": -13.2, "RPBE": -8.3, "spread": 4.9}}, "at_400_C": {"easiest direction": {"r²SCAN": 1.2, "PBEsol": 0.5, "RPBE": 2.4, "spread": 1.9}, "perfect crystal": {"r²SCAN": -0.3, "PBEsol": -1.3, "RPBE": 1.4, "spread": 2.7}}}}, "structures": {"of": "Au in place of Cu, with one Cu vacancy, at the interface, relaxed in r²SCAN", "cell_A": [[-3.7923, 15.3264, 0.0], [-11.3769, -10.9474, 0.0], [0.0, 0.0, 23.3596]], "interface_at_z_A": 11.68, "symbols": "Ru Ru Ru Ru Ru Ru Ru Ru Ru Ru Ru Ru Ru Ru Ru Ru Ru Ru Ru Ru Ru Ru Ru Ru Ru Ru Ru Ru Ru Ru Ru Ru Ru Ru Ru Ru Cu Cu Cu Cu Cu Cu Cu Cu Cu Cu Cu Cu Cu Cu Cu Cu Cu Cu Cu Cu Cu Cu Cu Cu Cu Cu Cu Cu Cu Cu Cu Cu Cu Cu Cu Cu Cu Cu Cu Ru Ru Ru Ru Ru Ru Ru Ru Ru Ru Ru Ru Ru Ru Ru Ru Ru Ru Ru Ru Ru Ru Ru Ru Ru Ru Ru Ru Ru Ru Ru Ru Ru Ru Ru Ru Ru Ru Ru Ru Ru Ru Ru Ru Ru Ru Ru Ru Ru Ru Ru Ru Ru Ru Ru Ru Ru Ru Ru Ru Ru Ru Ru Ru Ru Ru Ru Ru Ru Ru Ru Ru Ru Ru Ru Ru Ru Ru Ru Ru Ru Ru Ru Ru Ru Ru Ru Ru Ru Ru Ru Ru Ru Ru Ru Ru Ru Ru Ru Ru Ru Ru Ru Ru Ru Ru Ru Ru Cu Cu Cu Cu Cu Cu Cu Cu Cu Cu Cu Cu Cu Cu Cu Cu Cu Cu Cu Cu Cu Cu Cu Cu Cu Cu Cu Cu Cu Cu Cu Cu Cu Cu Cu Cu Cu Cu Cu Cu Cu Cu Cu Cu Cu Cu Cu Cu Cu Cu Cu Cu Cu Cu Cu Cu Cu Cu Cu Cu Cu Cu Cu Cu Cu Cu Cu Cu Cu Cu Cu Cu Cu Cu Cu Cu Cu Cu Cu Cu Cu Cu Cu Cu Cu Cu Cu Cu Cu Cu Cu Cu Cu Cu Cu Cu Cu Cu Cu Cu Cu Cu Cu Cu Cu Cu Cu Cu Cu Cu Cu Cu Cu Cu Cu Cu Cu Cu Cu Cu Cu Cu Cu Cu Cu Cu Cu Cu Cu Cu Cu Cu Cu Cu Cu Cu Cu Cu Cu Cu Cu Cu Cu Cu Cu Cu Cu Cu Cu Cu Cu Cu Cu Cu Cu Cu Cu Cu Cu Cu Cu Cu Cu Cu Cu Cu Cu Cu Cu Cu Cu Cu Cu Cu Cu Cu Cu Cu Cu Cu Cu Cu Cu Cu Cu Cu Cu Cu Cu Cu Cu Cu Cu Cu Cu Cu Cu Cu Cu Cu Cu Cu Cu Cu Cu Cu Cu Cu Cu Cu Cu Cu Cu Cu Cu Cu Cu Cu Cu Cu Cu Cu Cu Cu Cu Cu Cu Cu Cu Cu Cu Cu Au", "lowest_form_A": [[-15.15, 4.38, 19.22], [-3.14, 3.22, 19.2], [-2.56, 0.69, 19.21], [-8.22, 4.76, 19.21], [-5.67, 4.04, 19.2], [-5.11, 1.44, 19.2], [-10.78, 5.44, 19.21], [-7.6, 2.21, 19.21], [-6.98, -0.37, 19.22], [-12.61, 3.62, 19.21], [-10.09, 2.89, 19.21], [-9.49, 0.32, 19.22], [-6.3, 6.56, 19.22], [5.71, 5.42, 19.2], [6.29, 2.88, 19.21], [0.62, 6.95, 19.21], [3.18, 6.23, 19.2], [3.74, 3.63, 19.2], [-1.93, 7.63, 19.21], [1.25, 4.4, 19.21], [1.86, 1.82, 19.22], [-3.76, 5.81, 19.21], [-1.25, 5.08, 19.21], [-0.64, 2.51, 19.22], [-12.62, 13.13, 19.22], [-0.62, 11.98, 19.2], [-0.04, 9.44, 19.21], [-5.7, 13.52, 19.21], [-3.14, 12.8, 19.2], [-2.58, 10.2, 19.2], [-8.25, 14.2, 19.21], [-5.07, 10.97, 19.21], [-4.46, 8.39, 19.22], [-10.09, 12.38, 19.21], [-7.57, 11.64, 19.21], [-6.96, 9.08, 19.22], [-2.05, 1.56, 21.5], [-12.31, 1.55, 21.6], [-13.63, 3.63, 21.5], [-8.44, -0.75, 21.44], [-9.72, 1.51, 21.48], [-11.02, 3.68, 21.46], [-5.84, -0.76, 21.48], [-7.1, 1.33, 21.5], [-8.45, 3.56, 21.46], [-3.31, -0.72, 21.46], [-4.51, 1.46, 21.6], [-5.96, 3.51, 21.6], [-7.22, 5.77, 21.48], [6.8, 3.75, 21.5], [-3.46, 3.74, 21.6], [-4.78, 5.82, 21.5], [0.41, 1.44, 21.44], [-0.87, 3.7, 21.48], [-2.17, 5.87, 21.46], [3.01, 1.43, 21.48], [1.75, 3.52, 21.5], [0.4, 5.75, 21.46], [5.54, 1.46, 21.46], [4.34, 3.64, 21.6], [2.89, 5.7, 21.6], [1.63, 7.96, 21.48], [0.48, 10.32, 21.5], [-9.78, 10.31, 21.6], [-11.1, 12.38, 21.5], [-5.91, 8.01, 21.44], [-7.19, 10.26, 21.48], [-8.49, 12.44, 21.46], [-3.31, 8.0, 21.48], [-4.57, 10.09, 21.5], [-5.92, 12.32, 21.46], [-0.78, 8.03, 21.46], [-1.98, 10.21, 21.6], [-3.43, 12.26, 21.6], [-4.69, 14.53, 21.48], [-1.04, 1.06, 12.8], [-4.25, 4.37, 12.84], [-3.56, 1.82, 12.84], [-9.25, 5.82, 12.84], [-6.75, 5.05, 12.83], [-6.13, 2.51, 12.84], [-5.48, 0.02, 12.85], [-8.68, 3.23, 12.84], [-8.04, 0.7, 12.82], [-7.39, -1.82, 12.82], [-11.21, 4.03, 12.83], [-10.58, 1.45, 12.83], [-6.33, 6.54, 14.94], [-3.18, 3.26, 14.97], [-2.54, 0.7, 14.91], [-8.22, 4.72, 14.92], [-5.7, 3.99, 14.96], [-5.07, 1.45, 14.96], [-10.76, 5.46, 14.92], [-7.6, 2.17, 14.94], [-6.97, -0.38, 14.95], [-12.66, 3.63, 14.94], [-10.14, 2.9, 14.93], [-9.5, 0.34, 14.94], [-1.07, 1.07, 17.1], [-4.22, 4.36, 17.12], [-3.59, 1.79, 17.11], [-9.28, 5.81, 17.08], [-6.75, 5.09, 17.1], [-6.13, 2.54, 17.12], [-5.49, -0.02, 17.1], [-8.65, 3.27, 17.08], [-8.02, 0.72, 17.1], [-13.7, 4.73, 17.1], [-11.17, 4.0, 17.08], [-10.54, 1.44, 17.1], [7.81, 3.25, 12.82], [4.6, 6.56, 12.84], [5.28, 4.01, 12.83], [-0.4, 8.01, 12.84], [2.1, 7.24, 12.83], [2.72, 4.69, 12.83], [3.37, 2.2, 12.83], [0.17, 5.42, 12.84], [0.8, 2.89, 12.81], [1.46, 0.37, 12.81], [-2.36, 6.22, 12.84], [-1.73, 3.64, 12.83], [2.52, 8.73, 14.94], [5.67, 5.45, 14.96], [6.31, 2.9, 14.94], [0.62, 6.91, 14.92], [3.15, 6.18, 14.96], [3.78, 3.64, 14.96], [-1.91, 7.65, 14.92], [1.25, 4.36, 14.94], [1.88, 1.81, 14.94], [-3.81, 5.82, 14.94], [-1.29, 5.09, 14.93], [-0.65, 2.53, 14.94], [7.78, 3.26, 17.1], [4.63, 6.55, 17.12], [5.25, 3.98, 17.12], [-0.43, 8.0, 17.08], [2.09, 7.28, 17.1], [2.72, 4.73, 17.12], [3.36, 2.17, 17.1], [0.2, 5.46, 17.08], [0.83, 2.9, 17.1], [-4.85, 6.92, 17.1], [-2.32, 6.19, 17.08], [-1.69, 3.63, 17.1], [1.49, 9.82, 12.82], [-1.72, 13.13, 12.83], [-1.04, 10.58, 12.83], [-6.75, 14.57, 12.73], [-4.23, 13.8, 12.81], [-3.6, 11.26, 12.83], [-2.94, 8.77, 12.83], [-6.17, 11.98, 12.82], [-5.51, 9.46, 12.82], [-4.86, 6.94, 12.82], [-8.69, 12.78, 12.84], [-8.05, 10.2, 12.83], [-3.81, 15.3, 14.93], [-0.66, 12.02, 14.96], [-0.01, 9.47, 14.94], [-5.71, 13.48, 14.88], [-3.17, 12.75, 14.96], [-2.54, 10.21, 14.96], [-8.23, 14.22, 14.91], [-5.07, 10.93, 14.94], [-4.44, 8.38, 14.94], [-10.13, 12.38, 14.95], [-7.61, 11.66, 14.92], [-6.97, 9.1, 14.94], [1.46, 9.83, 17.1], [-1.69, 13.12, 17.12], [-1.07, 10.56, 17.12], [-6.75, 14.57, 17.07], [-4.23, 13.85, 17.1], [-3.6, 11.3, 17.11], [-2.96, 8.74, 17.1], [-6.12, 12.04, 17.07], [-5.49, 9.48, 17.1], [-11.17, 13.48, 17.1], [-8.64, 12.76, 17.08], [-8.01, 10.2, 17.1], [-0.81, 0.7, 0.18], [-10.95, 0.73, 0.22], [-12.22, 2.95, 0.24], [-7.15, -1.46, 0.18], [-8.44, 0.7, 0.18], [-9.7, 2.91, 0.2], [-10.92, 5.11, 0.19], [-5.87, 0.71, 0.22], [-7.18, 2.86, 0.24], [-8.41, 5.06, 0.19], [-3.31, 0.7, 0.23], [-4.62, 2.9, 0.28], [-5.9, 5.07, 0.22], [-14.71, 4.36, 2.26], [-9.67, -0.03, 2.26], [-10.94, 2.17, 2.28], [-12.19, 4.38, 2.27], [-7.14, -0.02, 2.27], [-8.42, 2.16, 2.28], [-9.66, 4.35, 2.26], [-4.6, -0.02, 2.28], [-5.88, 2.16, 2.3], [-7.14, 4.35, 2.28], [-2.06, -0.04, 2.27], [-3.34, 2.16, 2.3], [-4.61, 4.36, 2.3], [-10.91, 3.62, 4.33], [-5.86, -0.75, 4.34], [-7.13, 1.43, 4.35], [-8.39, 3.62, 4.33], [-3.32, -0.76, 4.33], [-4.6, 1.44, 4.36], [-5.86, 3.63, 4.35], [-7.11, 5.81, 4.33], [-2.06, 1.43, 4.34], [-12.18, 1.43, 4.35], [-13.43, 3.63, 4.34], [-8.38, -0.76, 4.34], [-9.66, 1.42, 4.34], [-9.64, 2.88, 6.38], [-10.9, 5.08, 6.38], [-5.87, 0.72, 6.41], [-7.11, 2.9, 6.41], [-8.36, 5.09, 6.38], [-3.3, 0.71, 6.39], [-4.58, 2.9, 6.42], [-5.82, 5.09, 6.41], [-0.76, 0.7, 6.4], [-10.9, 0.68, 6.41], [-12.15, 2.88, 6.4], [-7.1, -1.49, 6.42], [-8.38, 0.7, 6.42], [-8.35, 2.17, 8.47], [-9.62, 4.35, 8.4], [-5.85, 2.22, 8.51], [-7.07, 4.4, 8.44], [-1.97, -0.03, 8.46], [-3.29, 2.19, 8.49], [-4.55, 4.36, 8.49], [-14.63, 4.36, 8.49], [-9.64, -0.05, 8.51], [-10.87, 2.11, 8.45], [-12.13, 4.32, 8.45], [-7.15, -0.03, 8.52], [-7.16, 5.95, 10.53], [-12.1, 1.38, 10.58], [-9.5, 1.43, 10.55], [-13.36, 3.56, 10.56], [-5.87, -0.94, 10.61], [-10.76, 3.51, 10.46], [-7.06, 1.45, 10.57], [-4.66, 1.42, 10.65], [-8.27, 3.74, 10.45], [-2.14, 1.42, 10.55], [-5.81, 3.71, 10.59], [-8.37, -0.77, 10.6], [8.04, 2.88, 0.18], [-2.1, 2.92, 0.22], [-3.38, 5.14, 0.24], [1.7, 0.73, 0.18], [0.41, 2.89, 0.18], [-0.86, 5.1, 0.19], [-2.07, 7.3, 0.19], [2.98, 2.9, 0.22], [1.66, 5.05, 0.24], [0.44, 7.25, 0.19], [5.54, 2.89, 0.23], [4.23, 5.09, 0.28], [2.95, 7.26, 0.22], [-5.86, 6.55, 2.26], [-0.82, 2.16, 2.26], [-2.09, 4.36, 2.28], [-3.34, 6.57, 2.27], [1.71, 2.17, 2.26], [0.43, 4.35, 2.27], [-0.82, 6.54, 2.26], [4.25, 2.17, 2.27], [2.97, 4.35, 2.3], [1.71, 6.54, 2.28], [6.79, 2.15, 2.27], [5.51, 4.35, 2.3], [4.24, 6.56, 2.3], [-2.07, 5.82, 4.33], [2.99, 1.44, 4.33], [1.72, 3.63, 4.34], [0.46, 5.81, 4.33], [5.52, 1.43, 4.32], [4.25, 3.62, 4.35], [2.99, 5.82, 4.35], [1.74, 8.0, 4.33], [6.79, 3.61, 4.34], [-3.33, 3.62, 4.35], [-4.58, 5.82, 4.34], [0.47, 1.44, 4.33], [-0.81, 3.62, 4.33], [-0.79, 5.08, 6.38], [-2.06, 7.28, 6.38], [2.99, 2.9, 6.4], [1.74, 5.09, 6.4], [0.48, 7.28, 6.38], [5.52, 2.89, 6.39], [4.26, 5.08, 6.41], [3.02, 7.28, 6.4], [8.07, 2.89, 6.41], [-2.05, 2.88, 6.4], [-3.31, 5.08, 6.4], [1.75, 0.71, 6.41], [0.47, 2.89, 6.41], [0.49, 4.36, 8.46], [-0.77, 6.54, 8.4], [4.23, 2.17, 8.43], [3.0, 4.37, 8.48], [1.78, 6.57, 8.44], [6.79, 2.18, 8.44], [5.52, 4.34, 8.48], [4.29, 6.52, 8.48], [-5.81, 6.56, 8.5], [-0.77, 2.15, 8.51], [-2.02, 4.32, 8.45], [-3.29, 6.52, 8.46], [1.74, 2.17, 8.5], [1.68, 8.12, 10.52], [-3.25, 3.58, 10.59], [-0.65, 3.62, 10.55], [-4.53, 5.76, 10.56], [2.98, 1.3, 10.53], [-1.93, 5.7, 10.46], [5.45, 1.42, 10.42], [1.8, 3.64, 10.57], [4.2, 3.58, 10.57], [0.57, 5.92, 10.45], [6.73, 3.66, 10.55], [3.04, 5.87, 10.58], [0.49, 1.44, 10.59], [1.72, 9.45, 0.18], [-8.42, 9.49, 0.22], [-9.7, 11.71, 0.24], [-4.62, 7.3, 0.18], [-5.91, 9.46, 0.18], [-7.18, 11.67, 0.2], [-8.39, 13.87, 0.19], [-3.34, 9.46, 0.22], [-4.66, 11.62, 0.24], [-5.88, 13.82, 0.19], [-0.78, 9.46, 0.23], [-2.1, 11.66, 0.28], [-3.37, 13.83, 0.22], [-12.18, 13.12, 2.26], [-7.14, 8.72, 2.26], [-8.41, 10.93, 2.28], [-9.66, 13.14, 2.27], [-4.62, 8.74, 2.26], [-5.9, 10.92, 2.28], [-7.14, 13.11, 2.26], [-2.07, 8.74, 2.28], [-3.35, 10.92, 2.3], [-4.61, 13.1, 2.28], [0.47, 8.72, 2.27], [-0.81, 10.92, 2.3], [-2.08, 13.12, 2.3], [-8.39, 12.38, 4.33], [-3.33, 8.01, 4.34], [-4.61, 10.19, 4.34], [-5.86, 12.38, 4.33], [-0.8, 8.0, 4.32], [-2.07, 10.19, 4.35], [-3.33, 12.38, 4.35], [-4.58, 14.57, 4.34], [0.47, 10.18, 4.34], [-9.65, 10.18, 4.35], [-10.9, 12.39, 4.34], [-5.86, 8.0, 4.34], [-7.13, 10.18, 4.34], [-7.11, 11.62, 6.38], [-8.37, 13.81, 6.38], [-3.34, 9.47, 6.41], [-4.58, 11.66, 6.41], [-5.82, 13.84, 6.39], [-0.8, 9.46, 6.4], [-2.06, 11.65, 6.42], [-3.29, 13.85, 6.4], [1.75, 9.45, 6.41], [-8.38, 9.44, 6.41], [-9.63, 11.63, 6.4], [-4.57, 7.28, 6.41], [-5.85, 9.45, 6.42], [-5.81, 10.93, 8.48], [-7.04, 13.05, 8.42], [-2.09, 8.74, 8.44], [-3.31, 10.94, 8.49], [-4.51, 13.14, 8.45], [0.46, 8.74, 8.44], [-0.8, 10.9, 8.48], [-2.01, 13.1, 8.48], [-12.15, 13.11, 8.49], [-7.1, 8.72, 8.51], [-8.34, 10.87, 8.47], [-9.64, 13.03, 8.48], [-4.58, 8.74, 8.5], [-4.59, 14.71, 10.53], [-9.57, 10.16, 10.58], [-6.96, 10.22, 10.56], [-10.87, 12.31, 10.57], [-3.35, 7.87, 10.53], [-8.21, 12.32, 10.46], [-0.89, 7.98, 10.42], [-4.53, 10.22, 10.57], [-2.12, 10.15, 10.57], [-5.74, 12.56, 10.47], [0.4, 10.2, 10.56], [-3.27, 12.45, 10.58], [-5.84, 8.02, 10.6], [-4.53, -0.07, 8.59]], "top_of_the_easiest_route_A": [[-15.15, 4.38, 19.22], [-3.14, 3.22, 19.2], [-2.56, 0.69, 19.21], [-8.22, 4.76, 19.21], [-5.67, 4.04, 19.2], [-5.11, 1.44, 19.2], [-10.78, 5.44, 19.21], [-7.6, 2.21, 19.21], [-6.98, -0.37, 19.22], [-12.61, 3.62, 19.21], [-10.09, 2.89, 19.21], [-9.49, 0.32, 19.22], [-6.3, 6.56, 19.22], [5.71, 5.42, 19.2], [6.29, 2.88, 19.21], [0.62, 6.95, 19.21], [3.18, 6.23, 19.2], [3.74, 3.63, 19.2], [-1.93, 7.63, 19.21], [1.25, 4.4, 19.21], [1.86, 1.82, 19.22], [-3.76, 5.81, 19.21], [-1.25, 5.08, 19.21], [-0.64, 2.51, 19.22], [-12.62, 13.13, 19.22], [-0.62, 11.98, 19.2], [-0.04, 9.44, 19.21], [-5.7, 13.52, 19.21], [-3.14, 12.8, 19.2], [-2.58, 10.2, 19.2], [-8.25, 14.2, 19.21], [-5.07, 10.97, 19.21], [-4.46, 8.39, 19.22], [-10.09, 12.38, 19.21], [-7.57, 11.64, 19.21], [-6.96, 9.08, 19.22], [-2.05, 1.56, 21.5], [-12.31, 1.55, 21.6], [-13.63, 3.63, 21.5], [-8.44, -0.75, 21.44], [-9.72, 1.51, 21.48], [-11.02, 3.68, 21.46], [-5.84, -0.76, 21.48], [-7.1, 1.33, 21.5], [-8.45, 3.56, 21.46], [-3.31, -0.72, 21.46], [-4.51, 1.46, 21.6], [-5.96, 3.51, 21.6], [-7.22, 5.77, 21.48], [6.8, 3.75, 21.5], [-3.46, 3.74, 21.6], [-4.78, 5.82, 21.5], [0.41, 1.44, 21.44], [-0.87, 3.7, 21.48], [-2.17, 5.87, 21.46], [3.01, 1.43, 21.48], [1.75, 3.52, 21.5], [0.4, 5.75, 21.46], [5.54, 1.46, 21.46], [4.34, 3.64, 21.6], [2.89, 5.7, 21.6], [1.63, 7.96, 21.48], [0.48, 10.32, 21.5], [-9.78, 10.31, 21.6], [-11.1, 12.38, 21.5], [-5.91, 8.01, 21.44], [-7.19, 10.26, 21.48], [-8.49, 12.44, 21.46], [-3.31, 8.0, 21.48], [-4.57, 10.09, 21.5], [-5.92, 12.32, 21.46], [-0.78, 8.03, 21.46], [-1.98, 10.21, 21.6], [-3.43, 12.26, 21.6], [-4.69, 14.53, 21.48], [-1.05, 1.06, 12.8], [-4.25, 4.37, 12.82], [-3.62, 1.8, 12.76], [-9.24, 5.82, 12.84], [-6.75, 5.04, 12.82], [-6.14, 2.52, 12.85], [-5.47, -0.01, 12.85], [-8.68, 3.23, 12.84], [-8.01, 0.73, 12.82], [-7.38, -1.84, 12.85], [-11.21, 4.03, 12.84], [-10.57, 1.45, 12.82], [-6.33, 6.54, 14.94], [-3.19, 3.25, 14.93], [-2.55, 0.71, 14.91], [-8.22, 4.72, 14.93], [-5.69, 3.99, 14.97], [-5.07, 1.45, 14.96], [-10.76, 5.46, 14.92], [-7.6, 2.18, 14.95], [-6.96, -0.38, 14.95], [-12.66, 3.63, 14.94], [-10.14, 2.9, 14.93], [-9.49, 0.35, 14.93], [-1.07, 1.07, 17.09], [-4.21, 4.36, 17.11], [-3.59, 1.8, 17.11], [-9.28, 5.81, 17.08], [-6.75, 5.09, 17.1], [-6.12, 2.54, 17.12], [-5.49, -0.02, 17.1], [-8.65, 3.27, 17.08], [-8.02, 0.72, 17.1], [-13.7, 4.73, 17.1], [-11.17, 4.0, 17.08], [-10.54, 1.44, 17.1], [7.81, 3.25, 12.81], [4.6, 6.55, 12.84], [5.28, 4.0, 12.83], [-0.39, 8.01, 12.84], [2.1, 7.24, 12.82], [2.72, 4.69, 12.83], [3.38, 2.19, 12.83], [0.17, 5.41, 12.83], [0.8, 2.88, 12.81], [1.45, 0.37, 12.81], [-2.36, 6.22, 12.83], [-1.74, 3.62, 12.82], [2.52, 8.73, 14.95], [5.67, 5.45, 14.96], [6.31, 2.9, 14.94], [0.62, 6.9, 14.92], [3.15, 6.18, 14.96], [3.78, 3.64, 14.96], [-1.9, 7.65, 14.92], [1.25, 4.35, 14.94], [1.88, 1.81, 14.94], [-3.8, 5.82, 14.94], [-1.29, 5.08, 14.92], [-0.66, 2.53, 14.93], [7.78, 3.26, 17.1], [4.63, 6.55, 17.12], [5.26, 3.98, 17.12], [-0.43, 8.0, 17.08], [2.09, 7.28, 17.1], [2.72, 4.73, 17.12], [3.36, 2.17, 17.1], [0.2, 5.46, 17.08], [0.83, 2.9, 17.1], [-4.85, 6.92, 17.1], [-2.32, 6.18, 17.08], [-1.7, 3.63, 17.09], [1.49, 9.81, 12.84], [-1.72, 13.13, 12.83], [-1.03, 10.58, 12.83], [-6.72, 14.56, 12.84], [-4.22, 13.8, 12.82], [-3.59, 11.26, 12.83], [-2.93, 8.76, 12.83], [-6.15, 11.97, 12.84], [-5.5, 9.45, 12.82], [-4.86, 6.94, 12.82], [-8.68, 12.78, 12.85], [-8.05, 10.2, 12.83], [-3.8, 15.3, 14.94], [-0.65, 12.02, 14.96], [-0.01, 9.47, 14.94], [-5.69, 13.47, 14.93], [-3.16, 12.74, 14.96], [-2.54, 10.2, 14.96], [-8.22, 14.21, 14.94], [-5.06, 10.92, 14.94], [-4.43, 8.38, 14.94], [-10.12, 12.38, 14.95], [-7.6, 11.65, 14.93], [-6.97, 9.1, 14.94], [1.46, 9.83, 17.1], [-1.68, 13.12, 17.12], [-1.06, 10.55, 17.12], [-6.75, 14.57, 17.08], [-4.22, 13.85, 17.1], [-3.6, 11.3, 17.12], [-2.96, 8.74, 17.1], [-6.12, 12.03, 17.08], [-5.49, 9.47, 17.1], [-11.17, 13.48, 17.1], [-8.64, 12.75, 17.08], [-8.01, 10.2, 17.1], [-0.82, 0.7, 0.18], [-10.96, 0.74, 0.22], [-12.24, 2.95, 0.23], [-7.16, -1.45, 0.18], [-8.44, 0.71, 0.18], [-9.72, 2.91, 0.19], [-10.93, 5.11, 0.19], [-5.88, 0.71, 0.22], [-7.19, 2.87, 0.24], [-8.42, 5.07, 0.19], [-3.32, 0.71, 0.23], [-4.63, 2.91, 0.28], [-5.91, 5.08, 0.22], [-14.73, 4.37, 2.26], [-9.68, -0.02, 2.26], [-10.96, 2.18, 2.27], [-12.21, 4.39, 2.27], [-7.16, -0.0, 2.26], [-8.44, 2.17, 2.27], [-9.68, 4.37, 2.26], [-4.61, -0.0, 2.28], [-5.9, 2.18, 2.29], [-7.15, 4.36, 2.27], [-2.08, -0.02, 2.27], [-3.35, 2.17, 2.3], [-4.62, 4.38, 2.29], [-10.94, 3.64, 4.33], [-5.88, -0.72, 4.33], [-7.16, 1.46, 4.33], [-8.41, 3.64, 4.32], [-3.35, -0.74, 4.34], [-4.62, 1.46, 4.34], [-5.88, 3.65, 4.34], [-7.13, 5.83, 4.33], [-2.08, 1.44, 4.34], [-12.21, 1.45, 4.34], [-13.46, 3.65, 4.34], [-8.41, -0.74, 4.32], [-9.68, 1.44, 4.33], [-9.67, 2.9, 6.38], [-10.93, 5.1, 6.38], [-5.88, 0.75, 6.39], [-7.14, 2.93, 6.38], [-8.39, 5.11, 6.37], [-3.36, 0.72, 6.41], [-4.6, 2.93, 6.4], [-5.85, 5.12, 6.4], [-0.81, 0.71, 6.41], [-10.94, 0.7, 6.39], [-12.19, 2.9, 6.4], [-7.13, -1.46, 6.39], [-8.4, 0.72, 6.4], [-8.36, 2.21, 8.45], [-9.64, 4.36, 8.4], [-4.67, 0.04, 8.48], [-5.87, 2.26, 8.43], [-7.1, 4.42, 8.44], [-2.1, 0.02, 8.45], [-3.38, 2.17, 8.5], [-4.58, 4.38, 8.48], [-14.69, 4.38, 8.49], [-9.68, 0.0, 8.44], [-10.9, 2.14, 8.45], [-12.17, 4.35, 8.45], [-7.08, 0.04, 8.45], [-7.18, 5.96, 10.53], [-12.12, 1.42, 10.58], [-9.46, 1.56, 10.55], [-13.41, 3.58, 10.56], [-5.78, -1.1, 10.58], [-10.81, 3.56, 10.45], [-3.45, -0.6, 10.46], [-5.89, 1.26, 10.61], [-8.29, 3.77, 10.46], [-2.13, 1.52, 10.54], [-5.84, 3.72, 10.58], [8.03, 2.89, 0.18], [-2.11, 2.92, 0.22], [-3.38, 5.14, 0.23], [1.69, 0.74, 0.18], [0.4, 2.9, 0.18], [-0.87, 5.1, 0.19], [-2.08, 7.3, 0.19], [2.97, 2.9, 0.22], [1.65, 5.05, 0.24], [0.43, 7.26, 0.19], [5.53, 2.9, 0.23], [4.22, 5.09, 0.28], [2.94, 7.27, 0.22], [-5.88, 6.56, 2.26], [-0.84, 2.17, 2.26], [-2.1, 4.37, 2.27], [-3.36, 6.58, 2.27], [1.69, 2.18, 2.26], [0.41, 4.36, 2.27], [-0.83, 6.56, 2.26], [4.23, 2.18, 2.27], [2.95, 4.36, 2.29], [1.7, 6.54, 2.27], [6.77, 2.16, 2.27], [5.49, 4.36, 2.3], [4.22, 6.56, 2.29], [-2.09, 5.84, 4.32], [2.96, 1.46, 4.33], [1.69, 3.64, 4.34], [0.44, 5.83, 4.32], [5.5, 1.45, 4.32], [4.23, 3.64, 4.34], [2.97, 5.83, 4.34], [1.72, 8.02, 4.32], [6.76, 3.63, 4.34], [-3.35, 3.64, 4.34], [-4.61, 5.84, 4.34], [0.44, 1.45, 4.33], [-0.83, 3.63, 4.33], [-0.82, 5.09, 6.38], [-2.09, 7.3, 6.37], [2.95, 2.92, 6.4], [1.7, 5.1, 6.39], [0.45, 7.29, 6.37], [5.49, 2.9, 6.39], [4.23, 5.09, 6.41], [2.99, 7.29, 6.38], [8.04, 2.91, 6.41], [-2.08, 2.89, 6.4], [-3.34, 5.11, 6.39], [1.72, 0.73, 6.41], [0.43, 2.9, 6.41], [0.46, 4.37, 8.45], [-0.82, 6.56, 8.39], [4.2, 2.18, 8.43], [2.96, 4.38, 8.48], [1.74, 6.58, 8.43], [6.76, 2.19, 8.44], [5.48, 4.34, 8.48], [4.26, 6.53, 8.47], [-5.84, 6.58, 8.49], [-0.82, 2.16, 8.49], [-2.07, 4.32, 8.44], [-3.33, 6.55, 8.45], [1.7, 2.18, 8.49], [1.6, 8.09, 10.51], [-3.31, 3.59, 10.57], [-0.69, 3.65, 10.54], [-4.57, 5.77, 10.56], [2.94, 1.32, 10.53], [-1.99, 5.72, 10.44], [5.41, 1.45, 10.42], [1.75, 3.66, 10.56], [4.16, 3.6, 10.57], [0.5, 5.92, 10.44], [6.7, 3.65, 10.55], [2.97, 5.86, 10.57], [0.47, 1.46, 10.59], [1.71, 9.46, 0.18], [-8.43, 9.49, 0.22], [-9.7, 11.71, 0.24], [-4.63, 7.31, 0.18], [-5.92, 9.47, 0.18], [-7.19, 11.67, 0.2], [-8.4, 13.87, 0.19], [-3.35, 9.47, 0.22], [-4.67, 11.62, 0.24], [-5.89, 13.82, 0.2], [-0.79, 9.46, 0.23], [-2.11, 11.66, 0.28], [-3.38, 13.84, 0.22], [-12.2, 13.13, 2.26], [-7.16, 8.74, 2.27], [-8.43, 10.94, 2.28], [-9.68, 13.15, 2.27], [-4.63, 8.76, 2.26], [-5.91, 10.93, 2.28], [-7.15, 13.13, 2.27], [-2.09, 8.75, 2.27], [-3.37, 10.93, 2.3], [-4.63, 13.12, 2.28], [0.45, 8.73, 2.26], [-0.83, 10.93, 2.29], [-2.1, 13.13, 2.3], [-8.41, 12.4, 4.34], [-3.36, 8.03, 4.33], [-4.63, 10.21, 4.34], [-5.89, 12.4, 4.34], [-0.82, 8.02, 4.32], [-2.1, 10.21, 4.34], [-3.36, 12.4, 4.35], [-4.61, 14.58, 4.34], [0.44, 10.2, 4.33], [-9.68, 10.2, 4.35], [-10.93, 12.41, 4.33], [-5.88, 8.02, 4.34], [-7.16, 10.2, 4.34], [-7.15, 11.67, 6.4], [-8.41, 13.87, 6.39], [-3.37, 9.5, 6.4], [-4.62, 11.68, 6.41], [-5.87, 13.86, 6.39], [-0.83, 9.48, 6.39], [-2.09, 11.67, 6.41], [-3.33, 13.87, 6.41], [1.71, 9.47, 6.38], [-8.41, 9.46, 6.41], [-9.66, 11.66, 6.4], [-4.61, 7.31, 6.41], [-5.89, 9.49, 6.42], [-5.87, 10.98, 8.48], [-7.14, 13.17, 8.44], [-2.13, 8.77, 8.43], [-3.36, 10.97, 8.48], [-4.57, 13.18, 8.45], [0.42, 8.76, 8.43], [-0.84, 10.93, 8.48], [-2.05, 13.12, 8.48], [-12.17, 13.11, 8.43], [-7.14, 8.73, 8.5], [-8.39, 10.89, 8.45], [-9.65, 13.08, 8.45], [-4.63, 8.78, 8.5], [-4.67, 14.74, 10.53], [-9.61, 10.14, 10.58], [-6.98, 10.18, 10.55], [-10.91, 12.24, 10.56], [-3.39, 7.9, 10.52], [-8.22, 12.23, 10.48], [-0.94, 8.01, 10.42], [-4.56, 10.26, 10.57], [-2.15, 10.19, 10.57], [-5.79, 12.56, 10.47], [0.37, 10.23, 10.55], [-3.31, 12.48, 10.58], [-5.86, 8.01, 10.6], [-8.32, -0.7, 10.54]]}, "run_times": ["search for forms and paths on the learned potential PET-MAD, 8 runs (107 to 417 atoms): 2 to 2,734 s each on 8 vCPUs (AMD EPYC, Intel Xeon).", "search for forms and paths on the learned potential PET-MAD, 2 runs (416 to 418 atoms): 3,214 to 11,782 s each on 60 vCPUs (Intel Xeon).", "force constants on the learned potential PET-MAD, from which DFT's optimiser starts, 20 runs (416 to 417 atoms): 64 to 233 s each on 32 vCPUs (AMD EPYC, Intel Xeon).", "r²SCAN relaxations of forms, paths and saddles in the DFT code, 21 runs (416 to 417 atoms): 30 to 236 s each on one H100.", "search for forms and paths on the learned potential PET-MAD, 8 runs (416 to 417 atoms): 2 to 185 s each on 32 vCPUs (AMD EPYC, Intel Xeon).", "r²SCAN single point, with a search for lower electronic states, in the DFT code, 15 runs (416 to 417 atoms): 278 to 313 s each on one H100.", "PBEsol stresses of the perfect crystal, for its lattice, in the DFT code (1 atoms): 4 s on 16 vCPUs (AMD EPYC).", "PBEsol single point, with a search for lower electronic states, in the DFT code, 7 runs (416 to 417 atoms): 60 to 86 s each on one H100.", "RPBE stresses of the perfect crystal, for its lattice, in the DFT code (1 atoms): 5 s on 16 vCPUs (AMD EPYC).", "RPBE single point, with a search for lower electronic states, in the DFT code, 7 runs (416 to 417 atoms): 82 to 99 s each on one H100.", "r²SCAN relaxations of forms, paths and saddles in the DFT code, 6 runs (107 to 108 atoms): 161 to 546 s each on 8 vCPUs (AMD EPYC, Intel Xeon).", "r²SCAN single point, with a search for lower electronic states, in the DFT code, 5 runs (107 to 108 atoms): 34 to 42 s each on one H200.", "PBEsol single point, with a search for lower electronic states, in the DFT code, 5 runs (107 to 108 atoms): 311 to 599 s each on 8 vCPUs (AMD EPYC, Intel Xeon).", "RPBE single point, with a search for lower electronic states, in the DFT code, 5 runs (107 to 108 atoms): 339 to 567 s each on 8 vCPUs (AMD EPYC).", "r²SCAN single point, with a search for lower electronic states, in the DFT code (108 atoms): 371 s on 16 vCPUs (AMD EPYC)."]}